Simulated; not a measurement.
{"formula": "Sr3Co(CN)3", "space_group": "P6_3/m", "property": "point defect", "of": {"defect": "N vacancy"}, "method": {"name": "DD-RSH-CAM supercell at one k-point, with the atoms held where r²SCAN left them after a search in PBEsol, and corrected for its size", "program": "VASP 6.6.1, with our DFT code for the band gap and the permittivities, and pydefect 0.10.1 for the correction", "known_error": "Seven anion vacancies' levels were 0.2 eV from measured ones on average."}, "notes": ["Charges from +3 to −3 were calculated, in a supercell of 60 atoms whose images lie 10.2 Å apart. There, at one mean-value k-point, away from Γ, VASP relaxed twelve defect structures with PBEsol, and then, with r²SCAN, the best at each charge that the defect held. A relaxation stops, often at its first step in the second functional, once it is predicted to gain under 4 meV more in the first or 8 meV in the second, and that gain is counted. One that runs out of steps may have up to 50 meV left. The size correction (after Kumagai and Oba) uses a static permittivity of 10.2 to 12.8 by axis.", "VASP then ran DD-RSH-CAM on four of the defect's structures and on the perfect cell, with the atoms held. Those are the states that were stable in r²SCAN or might become so, and the hybrid hasn't tested any other charge. The valence-band top is the perfect cell's highest level, moved by r²SCAN's step from its k-point to the true top, and the gap of 2.0 eV is DD-RSH-CAM's by our DFT code. DD-RSH-CAM's share of exact exchange falls from 100% at short range to 18% at long range, which is the inverse of the crystal's electronic permittivity, and is half way between at 0.4 Å. Where a band edge is made of d levels whose shell isn't full, DD-RSH-CAM's gap can be far too wide: by 1 to 3 eV in the monoxides from MnO to NiO (Liu et al., 2020, J. Phys.: Condens. Matter 32, 015502). In our tests it is 0.7 eV too wide in TiO₂, whose shell is empty, and in LiCoO₂, whose cobalt has no moment, it is 6.5 eV where HSE06 gives 4.2.", "The remaining notes are on the crystal's structure and ground state.", "The gap in r²SCAN is typically 20 to 30% too narrow, by our tests."], "caution": "Some of these results are doubtful; see the notes after them.", "structure": {"cell": {"a": 8.68, "c": 5.389}, "sites": [["Sr", "6h", 0.372, 0.0655, 0.25], ["Co", "2c", "1/3", "2/3", 0.25], ["C", "6h", 0.1492, 0.6957, 0.25], ["N", "6h", 0.0236, 0.7248, 0.25]], "relaxed_in": "r²SCAN", "starting_structure": "a calculated one from the Materials Project"}, "values": {"host_band_gap_eV": 2.04, "stable_charges": null, "transition_levels": [{"charges": "0/-2", "above_valence_band_eV": null, "below_conduction_band_eV": null}]}, "ground_state": {"method": "r²SCAN", "program": "our DFT code", "energy_above_hull_meV_per_atom": 0, "magnetic_order": "none"}, "notes_on_the_results": {"notes": ["As the Fermi level rises through the gap, the defect's charge seems to go from 0 to −2. (0/−2) isn't settled: at a charge of −1, a further hole may well be held like the one before it, but this method can't show by how much. Whatever that state's energy, the charges 0 and −2 cross 1.70 eV above the valence-band top and 0.34 eV below the conduction-band bottom. The charge of 0 may not be stable at all, since the state at a charge of −1 may lie lower. No positive state was found to be stable in the gap.", "Counting from the valence-band top, the study from r²SCAN's energies, in HSE06's gap of 1.7 eV, has (+1/0) at 0.59 eV; (0/−1) at 1.26 eV; (−1/−2) at 1.63 eV. That puts (+1/0) 1.10 eV, (0/−1) 0.43 eV and (−1/−2) 0.06 eV below HSE06's conduction-band bottom.", "At a charge of 0, with one unpaired electron and 71% of the atoms' spin on six Co, its nearest C (at first 1.24 Å away) moves about 0.25 Å inwards. At a charge of −2, with one unpaired electron and 69% of the atoms' spin on six Co, its nearest C (at first 1.24 Å away) moves about 0.45 Å inwards.", "At a charge of 0, DD-RSH-CAM leaves a force of 2.5 eV/Å, net of any in the perfect cell, on an atom, so that state might gain up to some tenths of an eV by relaxing.", "At a charge of 0 and −2 the host's own atoms have taken moments in the hybrid, which the runs without spin lack. That can make it far too stable, so these levels and energies can't be trusted.", "These further numbers aren't settled. By DD-RSH-CAM's own states, at +1, 0, −1 and −2, (−1/−2) lies 3.04 eV inside the valence band. A level so far inside a band says little of the defect, since one of its two states is then far from the lowest at its charge.", "In r²SCAN another spin lay about as low at a charge of −1. The hybrid wasn't run with that spin, so such a charge may be more stable than it seems here."]}, "run_times": {"this_property": ["Our DFT code, r²SCAN DFPT permittivity and Born charges with their ground state (20 atoms, 45 k-points, further k-points of its own for the field's response): 19 s on 16 vCPUs (AMD EPYC).", "Our DFT code, RPA@r²SCAN dielectric matrix at one q-point with its ground state (20 atoms, 2 k-points, 1,467 empty bands, 150 eV screening cutoff): 36 s on 16 vCPUs (AMD EPYC).", "Our DFT code, DD-RSH-CAM single point (20 atoms, 45 k-points): 88 s on 16 vCPUs (AMD EPYC).", "Our DFT code, DD-RSH-CAM's screened stand-in single point with band energies (20 atoms, 45 k-points, bands at 1 k-point): 2.0 min on 16 vCPUs (AMD EPYC).", "Our DFT code, r²SCAN single point (20 atoms, 45 k-points): 8 s on 4 vCPUs (Intel Xeon 6975P-C).", "Our DFT code, HSE06 single point with band energies (20 atoms, 45 k-points, bands at 1 k-point): 74 s on 16 vCPUs (AMD EPYC).", "Our DFT code, r²SCAN single point with band energies (20 atoms, 96 k-points, bands at 4 k-points): 18 s on 4 vCPUs (AMD EPYC).", "Our DFT code, r²SCAN DFPT Γ-point phonons, permittivity and Born charges with their ground state (20 atoms, 45 k-points, further k-points of its own for the field's response): 50 s on 16 vCPUs (AMD EPYC).", "pydefect, finite-size charge corrections, 16 runs: 2 to 4 s each on 4 vCPUs, summing to 39 s.", "Its runs, timed or not, include those on the perfect crystal, and the semilocal search for the defect's structures."]}}